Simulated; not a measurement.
{"material": "amorphous SiO₂/largely crystalline HfO₂ with an oxide layer of 50% Ga and 50% Sc, at 3.6×10¹⁴ cations/cm²", "family": "thinner and thicker dipole layers between amorphous silica and largely crystalline hafnia", "design": {"dopant": "Sc", "codopant": "Ga", "share": 50, "cations": 4}, "added_cations_1e14_per_cm2": {"Ga": 1.81, "Sc": 1.81}, "method": "Learned potentials made this structure. NEP89 quenched the two films, and PET-MAD relaxed them, and then, with every mass set to 25 u, melted the middle of the stack at 5000 K, held it at 3200 K for 4.5 ps, cooled it to 1400 K in 9 ps and then to 100 K, and relaxed it. r²SCAN at 500 eV (PAW, Γ point, dipole correction) then relaxed it for up to 12 steps, towards 0.12 eV/Å. Atoms tagged 0 stayed where the potentials put them, and those tagged 2 moved as one body. The undoped stacks' and crystalline oxides' values were calculated beforehand in the DFT code, with the same PAW files. A threshold shift is the vacuum step of a blank, which is the same stack with a layer of HfO₂, less this stack's. The blank's layer has as many cations as this one. What HSE06 adds to the blank is taken from a blank with eight. No cell was tested for whether bonds still join the silica to the hafnia.", "check_against_measurements": "At this dose the method failed its check. With La, Al and Y, mean shifts from the blank were 0.165 V off, where predicting no shift gives 0.166, though the three came out in the measured order. From the stack with no layer, which wasn't the check's zero, they were 0.05 V off. The measured values were interpolated or scaled from other doses, and the other elements and quantities are unchecked at this one. No measured shift was compared for Ga. Measured with Sc alone, in other stacks: −0.05 V for a whole film of its oxide, with fixed charge taken out (Adachi et al., ECS Transactions 11(4), 157, 2007).", "limits": "There is no silicon channel, gate metal or fixed charge, and the layer was put at the interface by hand. The potentials have no explicit long-range electrostatics. PET-MAD's energies favour large dipoles more than r²SCAN's do, so it probably exaggerates differences between layers. The slab's free faces can set its gap. The melt's height is fixed by an assumed volume for each oxide, which the added thickness mostly repeats.", "note": "This is one small glass. Its step scatters from glass to glass by 0.6 to 1.2 V, depending on the layer, so only the mean of many is a prediction. A state's shares are as the DFT code divides it among the atoms, and another division would give other shares.", "zero_of_the_shifts": "The blank only adds HfO₂ to HfO₂, which should shift nothing, yet its vacuum step lies 0.21 ± 0.05 V from that of the stack with no layer, for an unknown cause. So the zero of these shifts is unsure by about that much, and those from the blank were mostly more negative than the measured ones. This layer's mean shift is negative from the blank and positive from the stack with no layer, so the calculation doesn't show which way it moves a threshold.", "threshold_shift_of_all_cells_V": {"mean": -0.055, "standard_error": 0.077, "cells": 127, "mean_from_the_stack_with_no_layer": 0.153}, "r2SCAN": {"vacuum_step_hafnia_less_silica_eV": -1.016, "slab_gap_eV": 3.948, "highest_filled_state_shares": {"O": 0.95, "Si": 0.0, "Hf": 0.05, "Sc": 0.0, "Ga": 0.0}, "lowest_empty_state_shares": {"O": 0.46, "Si": 0.0, "Hf": 0.53, "Sc": 0.0, "Ga": 0.0}, "threshold_shift_V": -0.255, "largest_force_left_eV_per_angstrom": 0.05, "dopants": {"Ga": {"effective_coordination_number": 3.47, "oxygen_bond_angstrom": 1.842, "share_of_its_oxygens_on_Si": 0.71, "share_of_its_oxygens_on_Hf": 0.43}, "Sc": {"effective_coordination_number": 4.87, "oxygen_bond_angstrom": 2.093, "share_of_its_oxygens_on_Si": 0.1, "share_of_its_oxygens_on_Hf": 0.9}}, "Si_O_Si_bridges": 42, "oxygens_on_one_Si": 12, "O_O_bonds": 0}, "structure_from_the_learned_potentials": {"cell_angstrom": [10.5, 10.5, 28.0], "elements": "O Si O O O Si Si Si Si O O Si O O O O Si O O O O O O Si O Si O O O O O Si O O O O Si O O Si O O Si O Si Si O O O Si Si Si Si O Si Si O Si O O O Si Si O O O O O O O O O O Hf O O O Hf Hf Hf O O O Hf O O O O Hf Hf Hf Hf O Hf Hf O O O O O Hf Hf O O O Hf Hf Hf O O O O O O O Hf O O O O O O O Hf O O Hf Hf Hf O O Hf O O O O Hf O O O O O O Hf O Sc O Sc Ga O O O O Ga", "tags": "1001110111111100000110001101011101111010101110000101000111010000011100012222111221212111111121221122212122212222111211122112121221112211221122121111111111", "positions_angstrom": [[7.348, 7.916, 11.286], [4.524, 10.298, 6.046], [1.972, 4.996, 6.592], [4.097, 1.59, 11.921], [3.645, 6.444, 13.195], [5.261, 2.761, 11.714], [3.104, 3.962, 7.162], [2.269, 6.586, 12.303], [6.197, 7.546, 10.106], [0.963, 8.939, 10.031], [2.437, 5.654, 10.962], [2.032, 9.547, 11.055], [2.28, 2.584, 13.276], [8.626, 1.583, 12.221], [4.598, 0.019, 7.684], [3.506, 0.895, 5.383], [0.924, 6.164, 7.057], [7.426, 4.479, 6.439], [9.435, 8.549, 8.756], [3.4, 9.677, 16.869], [7.766, 8.963, 13.74], [1.912, 10.171, 6.987], [0.801, 6.593, 8.626], [9.848, 1.529, 6.39], [2.264, 7.588, 15.475], [9.235, 4.547, 14.829], [3.828, 8.836, 5.822], [7.691, 1.22, 14.766], [4.62, 3.964, 6.495], [5.542, 3.115, 13.282], [4.55, 3.999, 10.946], [0.028, 7.669, 9.603], [3.237, 8.404, 8.34], [6.506, 2.195, 10.817], [8.925, 5.642, 13.676], [5.139, 6.686, 11.006], [2.443, 1.911, 11.829], [7.57, 10.186, 7.639], [9.384, 3.115, 14.134], [2.565, 8.672, 6.866], [1.611, 0.498, 11.68], [9.697, 3.078, 6.797], [8.931, 1.6, 13.815], [6.965, 6.593, 9.068], [6.838, 8.953, 12.452], [2.15, 1.126, 6.266], [9.974, 0.565, 7.703], [9.91, 5.659, 6.673], [6.497, 2.114, 7.026], [3.107, 4.331, 10.249], [7.138, 0.727, 6.456], [7.614, 1.024, 11.118], [8.919, 4.444, 7.145], [8.658, 4.427, 8.763], [4.135, 9.626, 8.969], [7.292, 5.01, 9.437], [5.524, 8.874, 9.503], [5.111, 6.777, 12.637], [6.092, 4.233, 8.641], [3.352, 10.112, 10.253], [2.488, 2.455, 7.162], [8.942, 10.105, 8.521], [6.124, 3.7, 7.098], [1.508, 7.546, 6.383], [8.492, 1.073, 5.611], [7.569, 4.955, 11.032], [8.489, 0.376, 9.913], [9.984, 6.877, 10.905], [3.309, 4.565, 8.627], [6.03, 0.002, 5.51], [0.724, 1.404, 5.533], [2.216, 2.977, 10.594], [3.65, 2.812, 20.799], [5.4, 3.929, 21.081], [0.153, 5.339, 20.599], [5.393, 5.3, 22.55], [2.612, 0.032, 14.316], [6.912, 0.382, 18.586], [6.821, 9.972, 15.187], [7.153, 1.346, 22.19], [7.151, 0.089, 20.608], [0.559, 9.66, 16.779], [1.899, 0.049, 22.562], [3.781, 5.127, 18.104], [7.147, 8.063, 20.791], [7.196, 9.632, 17.086], [9.216, 8.916, 19.016], [10.486, 1.775, 16.795], [1.025, 0.557, 15.409], [3.566, 0.348, 18.508], [9.554, 6.804, 18.977], [1.368, 3.199, 17.164], [3.638, 5.34, 20.599], [5.986, 4.492, 14.947], [8.904, 3.927, 21.083], [8.897, 5.302, 22.551], [1.896, 9.387, 19.036], [5.468, 4.254, 18.912], [8.905, 0.05, 22.56], [5.4, 0.05, 22.563], [5.398, 9.18, 21.091], [7.174, 4.904, 18.011], [3.647, 0.088, 20.607], [5.085, 0.259, 14.691], [0.152, 2.812, 20.801], [3.644, 6.591, 22.184], [1.901, 3.93, 21.087], [10.484, 0.288, 18.44], [0.152, 0.09, 20.603], [0.146, 8.064, 20.794], [5.404, 2.492, 22.61], [1.893, 7.743, 22.614], [8.967, 4.678, 18.834], [5.39, 9.332, 18.975], [5.248, 1.393, 18.273], [3.652, 1.343, 22.19], [5.527, 8.312, 15.63], [7.858, 4.456, 15.854], [5.334, 8.406, 12.898], [1.903, 2.492, 22.617], [5.398, 7.74, 22.612], [1.193, 6.013, 13.346], [4.782, 3.16, 15.672], [7.145, 6.593, 22.179], [0.522, 6.854, 17.813], [7.143, 5.338, 20.595], [3.885, 1.885, 14.41], [8.898, 9.18, 21.087], [0.152, 1.341, 22.191], [2.412, 2.076, 15.904], [5.561, 5.566, 16.692], [2.019, 8.157, 17.409], [7.154, 2.814, 20.796], [8.894, 7.742, 22.611], [0.085, 4.797, 15.736], [2.15, 4.083, 18.828], [1.896, 9.18, 21.087], [3.646, 8.063, 20.8], [1.848, 1.443, 18.462], [3.715, 7.084, 18.048], [1.897, 5.3, 22.561], [8.902, 2.493, 22.617], [7.602, 6.812, 18.07], [0.146, 6.594, 22.184], [10.144, 0.578, 14.072], [5.788, 7.892, 17.488], [6.662, 10.391, 11.79], [3.792, 9.024, 14.863], [1.6, 5.855, 15.14], [8.72, 1.173, 18.642], [6.095, 5.895, 13.52], [2.584, 4.837, 16.399], [2.293, 8.242, 12.032], [8.773, 5.993, 11.915]]}, "structure_after_r2SCAN": {"cell_angstrom": [10.5, 10.5, 28.0], "elements": "O Si O O O Si Si Si Si O O Si O O O O Si O O O O O O Si O Si O O O O O Si O O O O Si O O Si O O Si O Si Si O O O Si Si Si Si O Si Si O Si O O O Si Si O O O O O O O O O O Hf O O O Hf Hf Hf O O O Hf O O O O Hf Hf Hf Hf O Hf Hf O O O O O Hf Hf O O O Hf Hf Hf O O O O O O O Hf O O O O O O O Hf O O Hf Hf Hf O O Hf O O O O Hf O O O O O O Hf O Sc O Sc Ga O O O O Ga", "tags": "1001110111111100000110001101011101111010101110000101000111010000011100012222111221212111111121221122212122212222111211122112121221112211221122121111111111", "positions_angstrom": [[7.409, 8.007, 11.153], [4.524, 10.298, 6.046], [1.972, 4.996, 6.592], [4.128, 1.748, 11.906], [3.76, 6.461, 13.072], [5.327, 2.874, 11.59], [3.104, 3.962, 7.162], [2.364, 6.701, 12.238], [6.256, 7.592, 10.007], [0.986, 8.98, 10.016], [2.46, 5.764, 10.896], [2.056, 9.627, 11.021], [2.26, 2.569, 13.342], [8.666, 1.831, 12.074], [4.598, 0.019, 7.684], [3.506, 0.895, 5.383], [0.924, 6.164, 7.057], [7.426, 4.479, 6.439], [9.435, 8.549, 8.756], [3.817, 9.968, 16.673], [7.949, 9.085, 13.549], [1.912, 10.171, 6.987], [0.801, 6.593, 8.626], [9.848, 1.529, 6.39], [2.61, 7.845, 15.283], [9.522, 4.722, 14.751], [3.828, 8.836, 5.822], [7.913, 1.525, 14.633], [4.62, 3.964, 6.495], [5.717, 3.247, 13.113], [4.569, 4.108, 10.882], [0.056, 7.699, 9.594], [3.237, 8.404, 8.34], [6.512, 2.255, 10.656], [9.012, 5.807, 13.65], [5.2, 6.743, 10.904], [2.453, 1.988, 11.851], [7.57, 10.186, 7.639], [9.68, 3.342, 13.942], [2.565, 8.672, 6.866], [1.636, 0.58, 11.628], [9.697, 3.078, 6.797], [9.128, 1.852, 13.634], [6.997, 6.613, 8.973], [6.936, 9.045, 12.328], [2.15, 1.126, 6.266], [9.974, 0.565, 7.703], [9.91, 5.659, 6.673], [6.497, 2.114, 7.026], [3.103, 4.41, 10.241], [7.138, 0.727, 6.456], [7.656, 1.14, 11.039], [8.919, 4.444, 7.145], [8.658, 4.427, 8.763], [4.135, 9.626, 8.969], [7.296, 5.04, 9.407], [5.546, 8.914, 9.452], [5.211, 6.845, 12.526], [6.092, 4.233, 8.641], [3.377, 10.189, 10.225], [2.488, 2.455, 7.162], [8.942, 10.105, 8.521], [6.124, 3.7, 7.098], [1.508, 7.546, 6.383], [8.492, 1.073, 5.611], [7.578, 5.039, 11.001], [8.533, 0.406, 9.893], [10.023, 6.924, 10.896], [3.309, 4.565, 8.627], [6.03, 0.002, 5.51], [0.724, 1.404, 5.533], [2.208, 3.084, 10.652], [4.0, 3.254, 20.556], [5.75, 4.37, 20.838], [0.504, 5.78, 20.356], [5.744, 5.741, 22.306], [2.92, 0.195, 14.147], [7.266, 0.777, 18.338], [7.146, 10.212, 14.994], [7.503, 1.787, 21.947], [7.501, 0.53, 20.365], [0.978, 10.058, 16.497], [2.249, 0.491, 22.319], [4.123, 5.486, 17.902], [7.498, 8.504, 20.548], [7.529, 9.953, 16.893], [9.58, 9.323, 18.761], [10.845, 2.127, 16.515], [1.32, 0.954, 15.064], [3.918, 0.731, 18.25], [9.914, 7.2, 18.749], [1.761, 3.48, 16.981], [3.989, 5.781, 20.356], [6.335, 4.663, 14.847], [9.254, 4.369, 20.84], [9.247, 5.744, 22.307], [2.234, 9.773, 18.792], [5.802, 4.641, 18.718], [9.256, 0.491, 22.317], [5.751, 0.492, 22.32], [5.748, 9.622, 20.847], [7.528, 5.27, 17.844], [3.997, 0.53, 20.363], [5.4, 0.461, 14.48], [0.503, 3.254, 20.558], [3.994, 7.032, 21.941], [2.251, 4.371, 20.844], [10.838, 0.654, 18.173], [0.502, 0.532, 20.359], [0.497, 8.506, 20.551], [5.754, 2.934, 22.367], [2.243, 8.184, 22.371], [9.327, 5.075, 18.639], [5.721, 9.757, 18.756], [5.598, 1.776, 18.008], [4.002, 1.785, 21.947], [5.877, 8.574, 15.462], [8.2, 4.596, 15.814], [5.435, 8.484, 12.787], [2.253, 2.934, 22.374], [5.748, 8.182, 22.369], [1.29, 6.211, 13.31], [5.164, 3.325, 15.526], [7.496, 7.034, 21.936], [0.864, 7.231, 17.568], [7.493, 5.78, 20.352], [4.211, 2.064, 14.275], [9.249, 9.622, 20.843], [0.503, 1.783, 21.947], [2.85, 2.267, 15.82], [5.899, 5.809, 16.476], [2.374, 8.546, 17.176], [7.505, 3.255, 20.553], [9.244, 8.184, 22.368], [0.381, 5.01, 15.62], [2.482, 4.475, 18.625], [2.246, 9.622, 20.844], [3.996, 8.505, 20.557], [2.164, 1.82, 18.298], [4.061, 7.434, 17.822], [2.247, 5.742, 22.318], [9.252, 2.935, 22.374], [7.944, 7.184, 17.843], [0.497, 7.036, 21.941], [10.302, 0.784, 13.847], [6.125, 8.273, 17.334], [6.721, 10.513, 11.739], [4.124, 9.234, 14.663], [1.869, 6.133, 15.055], [9.071, 1.555, 18.359], [6.266, 6.023, 13.368], [2.947, 5.098, 16.185], [2.409, 8.343, 11.98], [8.796, 6.061, 11.886]]}, "run_times": ["melt and quench of 2 cells with the learned potential PET-MAD, 64 runs (154 atoms): 1,962 to 5,348 s each on 4 vCPUs (AMD EPYC, Intel Xeon).", "r²SCAN relaxation, 128 runs (154 atoms): 89 to 797 s each on 16 vCPUs (AMD EPYC, Intel Xeon).", "HSE06 single point, 4 runs (154 atoms): 390 to 873 s each on 16 vCPUs (AMD EPYC, Intel Xeon)."]}